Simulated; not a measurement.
{"formula": "Fe3Sn2S2", "space_group": "R-3m", "property": "optical response and colour of a metal", "method": {"name": "r²SCAN", "program": "dft", "known_error": "In our tests on 21 metals, its reflectance near 633 nm missed the measured one by 4 percentage points in the median, but by 19 to 28 in copper, TiN and AuAl₂, and in an earlier test by 38 in VN."}, "notes": ["The spectrum is that of independent particles, without local fields or spin–orbit coupling. The free electrons' damping isn't calculated, but taken as 0.1 eV. The transitions between bands are smeared by 0.1 eV, and their lifetimes, which would smooth peaks and dips, are left out.", "A reflectance is a flat surface's at normal incidence, and the colour is that of its mirror reflection in daylight. They and ε are means over polarisations. The film is free-standing and has that mean ε, and the sunlight is AM1.5G. The sphere is far smaller than the wavelength, and a value for a range is a mean over photon energy. The dip is the lowest clear local minimum from 390 to 750 nm, and its place is only rough.", "These are the figures of the magnetic order that is given, and can change much with that order. The plasma energy and colour can be far off if the moments are false.", "The lowest plasmon is taken as the first energy at which ε₁ rises through zero with an ε₂ under 2, or under 5 if that zero is sharp. The strongest peak of energy loss can lie far higher. Over 8 eV ε₁ often grazes zero, so the plasmon can be many eV wide, and another zero could have counted. Its energy hasn't been tested against measurement.", "The remaining notes are on the crystal's structure and ground state.", "r²SCAN can give a metal moments that are too large, or that the real one lacks, and can choose the wrong order.", "r²SCAN puts the magnetic metals Cr, Fe and Co too low in energy beside many of their compounds, so this crystal's energy above the hull may be too high."], "values": {"unscreened_plasma_energy_of_free_electrons_eV": 3.98, "least_unscreened_plasma_energy_over_polarisations_eV": 3.64, "polarisation_of_plasmon_and_onset": "across c", "lowest_plasmon_eV": 18.57, "interband_onset_eV": null, "reflectance_percent": {"450 nm": 40, "550 nm": 51, "633 nm": 53, "650 nm": 53}, "permittivity_at_633_nm": {"ε1": 2.1, "ε2": 20}, "dip_in_reflectance": {"wavelength_nm": 430, "reflectance_percent": 39}, "interband_ε2": {"0.5 eV": 9.2, "0.75 eV": 12, "1 eV": 21, "1.25 eV": 22, "1.5 eV": 19, "2 eV": 19, "3 eV": 12, "5 eV": 8.8}, "colour_CIELAB": {"L*": 76, "a*": -1, "b*": 11, "C*": 11}, "sunlight_absorbed_by_an_opaque_piece_percent": 50, "daylight_through_a_10_nm_film_percent": 29, "width_of_hyperbolic_range_eV": 0.0, "absorption_of_a_small_sphere_in_water_um2_per_um3": {"400 to 700 nm": 15, "700 to 1350 nm": 5.3}, "mean_interband_ε2_from_800_to_2500_nm": 17}, "structure": {"cell": {"a": 5.5, "c": 13.636}, "sites": [["Fe", "9d", 0.5, 0, 0.5], ["Sn", "3a", 0, 0, 0], ["Sn", "3b", 0, 0, 0.5], ["S", "6c", 0, 0, 0.2839]], "relaxed_in": "r²SCAN", "starting_structure": "a calculated one from the Alexandria database"}, "ground_state": {"method": "r²SCAN", "program": "dft", "energy_above_hull_meV_per_atom": 111, "magnetic_order": "ferromagnetic"}, "notes_on_the_results": {"notes": ["The free electrons' plasma energy is 3.98 eV (4.1 across c and 3.6 along c). The plasmon is given for light polarised across c, where the crystal conducts best. That polarisation's ε₁ first rises through zero at 0.75 eV, but with an ε₂ of 17 that is too damped to count as a plasmon. The lowest zero that is sharp, or has little loss, is the plasmon at 18.57 eV.", "Up to 8 eV, the mean ε₂ of the transitions between bands has local peaks of 22 at 1.2 eV and 14 at 3.8 eV. For light polarised across c, the ε₂ of the transitions between bands is already over 1 at 0.3 eV, the lowest energy that is looked at, so no onset is given. A clear window, in which it stays under 1 just above the plasmon, is looked for only where the plasmon lies under 5 eV.", "At 633 nm, by axis, ε is −2.8 + 22i across c and 12 + 15i along c. Depending on the polarisation, it reflects 58% across c and 43% along c, a contrast of 14 points by the unrounded values.", "The absorption of a small sphere of it in water has no strong, clear peak between 0.5 and 5 eV, but rises to 59 μm² per μm³ by 5 eV. The sphere's plasmon needs ε₁ near −3.5 and a small ε₂.", "From 3.82 eV to 5.15 eV, ε₁ is negative for one polarisation and positive for another, and that is the widest of several such stretches. But to count as hyperbolic it has to be larger in size than ε₂ in both, and no such range is 0.05 eV wide. Within that stretch it comes nearest at 4.48 eV, where ε is −2.9 + 7.7i across c and 3.8 + 10i along c."]}, "run_times": {"this_property": ["r²SCAN single point with independent-particle optics (7 atoms, 9×9×9 k-mesh, 101 bands, k·p interpolation between the k-points, spin-polarised): 2.5 min on 4 vCPUs (AMD EPYC)."]}}